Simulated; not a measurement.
{"formula": "Cs4PdAs2S8", "space_group": "P-1", "property": "relaxed structure and formation energy", "method": {"name": "r²SCAN+rVV10", "program": "dft"}, "notes": ["A learned potential took the relaxation's first steps, and DFT finished it. No distortion of lower symmetry was looked for, except any that an order of spins or orbitals brings, so the crystal may be unstable against one.", "The hull is built from a list of measured and predicted phases of these elements, in the same method. Most of those were relaxed by a learned potential and then loosely by DFT, which in a few left the potential's cell as it was.", "In our tests the cohesive energies of 22 transition metals missed by 0.4 eV per atom on average, and a compound carries its elements' errors in proportion.", "A label such as Cs1 counts that element's sites, in the structure's order.", "Our list of phases has no other structure of this formula, so none was compared.", "The gap in r²SCAN+rVV10 is typically 20 to 30% too narrow, by our tests."], "structure": {"cell": {"a": 7.005, "b": 7.275, "c": 9.57, "alpha": 88.55, "beta": 73.09, "gamma": 83.02}, "sites": [["Cs", "2i", 0.3048, 0.3044, 0.1201], ["Cs", "2i", 0.2932, 0.7586, 0.4796], ["Pd", "1a", 0, 0, 0], ["As", "2i", 0.1523, 0.2629, 0.7293], ["S", "2i", 0.152, 0.8087, 0.1488], ["S", "2i", 0.2111, 0.2542, 0.4976], ["S", "2i", 0.2217, 0.5133, 0.8026], ["S", "2i", 0.3019, 1.0163, 0.8144]], "relaxed_in": "r²SCAN+rVV10", "before_relaxation": {"source": "a guess, made by putting other elements into another crystal's structure, and relaxing or resizing it with learned potentials", "space_group": "P-1", "cell": {"a": 7.17, "b": 7.466, "c": 9.763, "alpha": 86.02, "beta": 75.05, "gamma": 81.75}, "sites": [["Cs", "2i", 0.2724, 0.2991, 0.1246], ["Cs", "2i", 0.295, 0.7547, 0.4794], ["Pd", "1a", 0, 0, 0], ["As", "2i", 0.1571, 0.249, 0.7277], ["S", "2i", 0.1423, 0.7973, 0.1519], ["S", "2i", 0.2074, 0.2439, 0.5025], ["S", "2i", 0.2433, 0.4858, 0.7911], ["S", "2i", 0.2901, 0.9972, 0.8193]]}}, "values": {"formation_energy_eV_per_atom": -0.892, "energy_above_hull_meV_per_atom": 0, "cohesive_energy_eV_per_atom": 3.44, "band_gap_eV": 2.03, "gap_is_direct": false, "least_direct_gap_eV": 2.08, "density_g_per_cm3": 3.74, "volume_Å3_per_atom": 30.88, "magnetic_order": "none", "dimensions_of_bonding": 3, "is_polar": false, "nearest_neighbours_Å": {"As–S": 2.13, "Pd–S": 2.35, "Cs–S": 3.47}, "neighbours": {"Cs1": "9 S at 3.50 to 3.98 Å and 1 Pd at 3.67 Å", "Cs2": "9 S at 3.47 to 4.01 Å and 1 As at 3.80 Å [2 more As at 4.19 to 4.28 Å]", "Pd": "4 S at 2.35 Å [PdS₄ square, angles 86 to 94°]", "As": "4 S at 2.13 to 2.23 Å and 1 Cs at 3.80 Å", "S1 and S4": "1 As at 2.22 to 2.23 Å, 1 Pd at 2.35 Å (As–S–Pd 88°) and 4 Cs at 3.58 to 3.93 Å", "S2 and S3": "1 As at 2.13 to 2.14 Å and 5 Cs at 3.47 to 4.01 Å"}, "lowest_mixture_of_other_formulas": [{"formula": "Cs3AsS4", "space_group": "Pnma", "share_of_atoms": 0.533, "formation_energy_eV_per_atom": -1.112, "structure_is_from": "Alexandria"}, {"formula": "CsAsS2", "space_group": "P2_1/c", "share_of_atoms": 0.267, "formation_energy_eV_per_atom": -0.822, "structure_is_by_analogy": true}, {"formula": "PdS2", "space_group": "Pbca", "share_of_atoms": 0.2, "formation_energy_eV_per_atom": -0.343, "structure_is_from": "the Materials Project"}], "energy_above_that_mixture_meV_per_atom": -12}, "notes_on_the_results": {"notes": ["Through its 4 S, Pd shares edges with 2 As. Through its 4 S, As shares an edge with 1 Pd. That count leaves out Cs.", "The formation energy is relative to bcc Cs, fcc Pd (ferromagnetic in r²SCAN+rVV10, unlike the real metal; the moments lower that metal by about 10 meV per Pd atom), grey As and orthorhombic S₈.", "No moments survive from a start with parallel spins.", "The band gap is indirect, from Γ to the zone-boundary point k = (0.5, 0, 0). The least direct gap lies at the zone-boundary point k = (0.5, 0, 0). Here k is in the reciprocal axes of the conventional cell."], "on_the_method": {"known_error": "On compounds with a large volume per atom in our tests, it missed measured formation enthalpies by 0.06 eV per atom and volumes by 1.7% on average. Its competing phases and elements may have used any of our builds. Put on one zero, their energies agreed within 0.13 meV per atom in nine of ten, but about one magnetic run in fifty ended in another state."}}, "run_times": {"relaxation_and_ground_state": ["The learned potential PET-MAD, first guess at the structure, which DFT may not use (15 atoms): 12 s on 4 vCPUs (Intel Xeon).", "r²SCAN+rVV10 single point, 2 runs (15 atoms): 15 s (96 k-points) and 16 s (24 k-points, spin-polarised) on 16 vCPUs (AMD EPYC).", "r²SCAN+rVV10 relaxation (15 atoms, 24 k-points, 7 steps): 13 s on 16 vCPUs (AMD EPYC).", "r²SCAN+rVV10 single point with band energies, 2 runs (15 atoms, 24 k-points): 12 s (bands at 44 k-points) and 18 s (bands at 91 k-points) on 16 vCPUs (AMD EPYC).", "Together these used 21 vCPU-minutes."]}}